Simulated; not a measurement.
{"formula": "Y6TeO12", "space_group": "R-3", "property": "point defect", "of": {"defect": "O vacancy", "site": ["O", "18f", 0.0318, 0.2241, 0.4011]}, "method": {"name": "r²SCAN supercell at one k-point, searched from several starting structures in PBEsol, corrected for its size, and set against HSE06's band edges", "program": "VASP 6.6.1, with our DFT code for the band edges and the permittivity, and pydefect 0.10.1 for the correction", "known_error": "Seven anion vacancies' levels were 0.6 eV from measured ones on average; formation energies were 0.5 eV off for Schottky and Frenkel pairs, nearly all in halides, and a like calculation of neutral oxygen vacancies was 0.8 eV off."}, "notes": ["Charges from +2 to −2 were calculated, in a supercell of 76 atoms whose images lie 9.8 Å apart. There, at one mean-value k-point, away from Γ, VASP relaxed twelve defect structures with PBEsol, and then, with r²SCAN, the best at each charge that the defect held. A relaxation stops, often at its first step in the second functional, once it is predicted to gain under 4 meV more in the first or 8 meV in the second, and that gain is counted. One that runs out of steps may have up to 50 meV left. The size correction (after Kumagai and Oba) uses a static permittivity of 13.5 to 14.3 by axis. Of two sites it is on the one that is lowest at a charge of +2, by 0.64 eV in PBEsol. Its other charges were started only there, and on another site its levels may differ.", "The remaining notes are on the crystal's structure and ground state.", "The gap in r²SCAN is typically 20 to 30% too narrow, by our tests."], "caution": "Some of these results are doubtful; see the notes after them.", "structure": {"cell": {"a": 9.784, "c": 9.333}, "sites": [["Y", "18f", 0.0415, 0.2532, 0.6441], ["Te", "3a", 0, 0, 0], ["O", "18f", 0.0318, 0.2241, 0.4011], ["O", "18f", 0.0408, 0.185, 0.8888]], "relaxed_in": "r²SCAN", "starting_structure": "a calculated one from the Materials Project"}, "values": {"host_band_gap_eV": 4.75, "stable_charges": null, "transition_levels": [{"charges": "+2/+1", "above_valence_band_eV": null, "below_conduction_band_eV": null}], "formation_energy_with_fermi_level_at_valence_band_top_eV": {"+2": -3.02, "+1": null}, "formation_energy_with_fermi_level_in_mid_gap_eV": 1.72, "growth_for_these_energies": {"favours_the_defect": "most", "chemical_potentials_from_elements_at_0_K_eV": {"O": -2.18}, "in_equilibrium_with": ["elemental Te", "solid Y₂O₃ from the Materials Project"]}, "opposite_growth": {"chemical_potentials_from_elements_at_0_K_eV": {"O": -1.1}, "in_equilibrium_with": ["O₂ gas at 1000 K and 1 bar"], "adds_to_formation_energy_eV": 1.08}}, "ground_state": {"method": "r²SCAN", "program": "our DFT code", "energy_above_hull_meV_per_atom": 0, "magnetic_order": "none"}, "notes_on_the_results": {"notes": ["Aligned by the mean electrostatic potential, HSE06's valence-band top lies 0.77 eV below r²SCAN's, and its conduction-band bottom 0.33 eV above r²SCAN's, whose gap is 3.64 eV with the supercell's settings. These values leave out spin–orbit coupling, which hardly changes the ground state's gap. Unless it is said below, a deep level stays put while those edges move, so its depth changes by that edge's shift.", "The level (+2/+1) isn't settled: at a charge of +1, the search for a trapped electron found only one that has at most a quarter of its orbital on any one atom, and whose depth this method can't give. Such a carrier can still be a small polaron that one atom shares with its neighbours. By r²SCAN or r²SCAN+rVV10, with the self-interaction taken out, most that we examined had over two thirds of their orbital on seven atoms. Whatever that state's energy, the charges +2 and 0 cross 3.28 eV above the valence-band top and 1.47 eV below the conduction-band bottom.", "At a charge of +2, its 4 nearest Y (at first 2.19 to 2.28 Å away) move by 0.1 to 0.3 Å outwards. At a charge of −2, one O atom nearby moves 1.0 Å, to lie between two empty sites, and then has 3 Y at 2.11 to 2.39 Å, while one other O atom moves 0.5 Å towards the site.", "The following capture's numbers are only for information, and aren't settled, since the energy of one of its two charges isn't. At a charge of −2 the defect can capture a hole from the valence-band top, which frees 3.00 eV. The atoms then move, by 2.6 amu^½ Å in mass-weighted distance, and give 1.00 eV to phonons, so the emission peaks at 2.00 eV. Of that relaxation, 0.20 eV is the correction for the cell's size, mostly for the ions' polarisation beyond it. The motion and its forces are only those within the cell. By the forces that set off that motion, the phonons' mean energy is 45 meV, and so the Huang–Rhys factor is 22. That makes the band 0.50 eV wide at half its height in the cold, and 0.60 eV at 300 K. The two states' parabolas cross 1.0 eV up, which is the classical barrier to capture without light. Any error in HSE06's gap passes into these energies. This capture is at the level (−1/−2), 3.00 eV above the valence-band top and 1.75 eV below the conduction-band bottom. That isn't among the levels above, since the state at a charge of −1 misses being stable by 0.20 eV where it comes nearest. In that state, with one unpaired electron and 66% of the atoms' spin on one Te and three O, its 4 nearest Y (at first 2.19 to 2.28 Å away) move by 0.1 to 0.3 Å outwards.", "These further numbers aren't settled. A state at a charge of +1 isn't counted, since a carrier might trap itself more deeply. If it is counted, then by r²SCAN's own states, at +2, +1, 0, −1 and −2, (+2/−2) lies 1.55 eV below the conduction-band bottom, and the metastable (+2/+1) lies 1.12 eV below the conduction-band bottom. At a charge of +1 the search for a trapped electron found one that is bound by 1.01 eV, but only 23% of it lies on its leading atom. The distortion that traps the electron costs 2.28 eV, so that its light would peak at 1.47 eV.", "Whether a charge more negative than +1 is stable isn't known, since that turns on an energy that this method can't give.", "These numbers aren't settled, and are only for information. The charges that came out stable are +2 and −2. With the Fermi level at the valence-band top, the formation energy came out at 1.49 eV or less at a charge of +1, 3.53 eV at 0, 6.78 eV at −1 and 9.77 eV at −2. A bound isn't a run's energy, but that of the next charge with a weakly bound carrier added. Counted from the valence-band top, the runs put the level (+2/−2) at 3.20 eV.", "O₂ is taken as no richer than at 1000 K and 1 bar, and all else is at 0 K. With the Fermi level less than 1.51 eV above the valence-band top its energy is below zero, so it would form until it had pushed the Fermi level back.", "Only the nearest neighbours are listed, so longer bonds may be left out. HSE06 often makes so wide a gap too narrow, by a few tenths of an eV or, in the widest, by over 2 eV, so levels may lie further from one edge or both than is given, and one just inside the true gap may be missed. The edges' error also passes into the formation energies of charged states, and of those with a shallow or localised carrier."]}, "run_times": {"this_property": ["Our DFT code, r²SCAN single point (19 atoms, 54 k-points): 10 s on 4 vCPUs (AMD EPYC).", "Our DFT code, HSE06 single point with band energies (19 atoms, 3×3×3 k-mesh, bands at 1 k-point): 40 s on 16 vCPUs (AMD EPYC).", "Our DFT code, r²SCAN single point with band energies (19 atoms, 100 k-points, bands at 4 k-points): 16 s on 4 vCPUs (AMD EPYC).", "Our DFT code, r²SCAN DFPT Γ-point phonons, permittivity and Born charges with their ground state (19 atoms, 54 k-points, further k-points of its own for the field's response): 41 s on 16 vCPUs (AMD EPYC).", "pydefect, finite-size charge corrections, 19 runs: 2 to 4 s each on 4 vCPUs, summing to 48 s.", "Its runs, timed or not, include those on the perfect crystal, and any on an element, but not those behind its hull of competing phases."]}}